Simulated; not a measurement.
{"formula": "Sc5Ru6Sn", "space_group": "Cmmm", "property": "Mössbauer parameters", "of": {"nucleus": "99Ru"}, "method": {"name": "r²SCAN", "program": "dft", "known_error": "In our tests its isomer shifts missed 11 measured ones by 0.06 mm/s on average, of a range of 1.9."}, "notes": ["The parameters are for atoms at rest. Velocities are for the γ ray of 89.4 keV. The coupling is eQVzz, for the excited level's tabulated quadrupole moment Q of +231 mb (Stone, IAEA, INDC(NDS)-0833, 2021). A site's number counts its element's sites in the structure's order.", "The isomer shift is against Ru metal, from the density at the nucleus by a straight line that is fitted to the measured shifts of 11 sites. Four of those are complex ions, which we calculated in salts of our own choice. We haven't compared this nucleus's calculated couplings with measured ones.", "Spin–orbit coupling is left out, which can move the gradients at and beside Sn. In our tests it moved some heavy elements' by next to nothing, and Bi's in Bi₂Se₃ by over half."], "structure": {"cell": {"a": 4.517, "b": 13.522, "c": 6.394}, "sites": [["Sc", "2a", 0, 0, 0], ["Sc", "4i", 0, 0.3345, 0], ["Sc", "4j", 0, 0.3346, 0.5], ["Ru", "4l", 0, 0.5, 0.249], ["Ru", "8n", 0, 0.1663, 0.2495], ["Sn", "2d", 0, 0, 0.5]], "relaxed_in": "r²SCAN", "starting_structure": "a calculated one from the Alexandria database"}, "values": {"sites": {"Ru1": {"isomer_shift_mm_per_s": -0.34, "quadrupole_coupling_mm_per_s": 0.34, "Vzz_1e21_V_per_m2": 4.36, "asymmetry": 0.42, "Vzz_axis": "along b"}, "Ru2": {"isomer_shift_mm_per_s": -0.25, "quadrupole_coupling_mm_per_s": -0.25, "Vzz_1e21_V_per_m2": -3.2, "asymmetry": 0.19, "Vzz_axis": "along its bonds to Sc and Sn"}}, "mean_isomer_shift_mm_per_s": -0.28}, "ground_state": {"method": "r²SCAN", "program": "dft", "energy_above_hull_meV_per_atom": 8, "magnetic_order": "none"}, "notes_on_the_results": {"notes": ["By Löwdin's projections, Ru1's d orbitals hold 7.63 electrons, and dxy + dx²−y² − (dxz + dyz)/2 − dz² is −0.05, with z along the axis of Vzz; Ru2's d orbitals hold 7.61 electrons, and dxy + dx²−y² − (dxz + dyz)/2 − dz² is +0.04, with z along the axis of Vzz. These counts move charge from anions to cations, so they compare only between sites with like neighbours, and to about 0.03 electron. A positive imbalance makes Vzz more positive, but uneven p orbitals, which aren't counted, often outweigh it."]}, "run_times": {"this_property": ["r²SCAN single point with electric field gradients, 2 runs (12 atoms): 10 s (480 k-points) and 19 s (960 k-points) on 16 vCPUs (AMD EPYC).", "r²SCAN single point (12 atoms, 480 k-points): 16 s on 16 vCPUs (AMD EPYC).", "Together these used 12 vCPU-minutes."]}}